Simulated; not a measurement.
{"material": "LaPt₅ on Si(001)", "family": "metallic compounds on silicon and germanium", "design": {"semiconductor": "Si", "face": "(001)", "contact": "LaPt5"}, "name": "LaPt₅ on Si(001)", "semiconductor": "Si", "semiconductor_face": "(001)", "contact": "LaPt5", "contact_structure": "relaxed from COD 1523073", "contact_space_group": "P6/mmm", "spin": "none, so any magnetic order is left out", "terminating_element": null, "segregated_element": null, "method": "Periodic cells of alternating semiconductor and contact, each with two interfaces and its own orientation of the contact, which takes the strain. The learned potential PET-MAD chose each cell's endings and arrangement. Our DFT code then relaxed all but the semiconductor's middle in r²SCAN (PAW, 480 eV). A barrier joins r²SCAN's Fermi level to the bulk's HSE06 band edges through the electrostatic potential in that middle, with spin–orbit coupling in the valence edge. It and the interface energy are means of the cell's two interfaces. The interface energy is against the bulk semiconductor and the strained contact, whose strain energy is the learned potential's, at the chemical potentials given, which are in the middle of any range that is left free, and against the pure element for any added atoms. That with no reservoir has each cell at the potentials that favour it least, of those that the two crystals allow. A relaxation has settled once its forces are under 0.12 eV/Å and the next step promises under 0.03 eV, or once they are under 0.35 eV/Å and two steps have gained under 0.03 eV.", "check_against_measurements": {"summary": "This method failed its comparison with measurements on such contacts. Against published barriers of 12 compound contacts on Si and Ge, half of them sputtered nitrides and most with one reading, it was 0.30 eV off (root mean square). The difference between two contacts was 0.36 eV off, which is worse than the 0.26 eV of predicting none, and had the right sign in only 7 of 18 pairs that differ by 0.2 eV or more. Three of the nitrides, including the worst miss, had an amorphous layer at the interface, which the calculation lacks, but it fails without them too. SiGe and interface energies are unchecked. So these values are this method's, and aren't known to be a real contact's.", "properties": {}}, "notes": ["every interface is clean and at 0 K; the search lets the outer 3 to 4 Å of each crystal mix, which for a reactive metal can take up most or all of the contact, as that may be only 11 Å thick", "the search is short and can miss the lowest arrangement, and the barriers have no image lowering or band bending", "the k-mesh is shifted to leave out the zone's centre, so states at a band's very edge aren't sampled; a negative barrier means that the Fermi level lies in the band, and its size is rough", "VASP supplied the band edges' small steps from the k-mesh to the true extrema, and the spin–orbit shift"], "caution": "Some of these results are doubtful; see the notes after them.", "electron_barrier_eV": 0.65, "hole_barrier_eV": 0.47, "hse06_band_gap_eV": 1.12, "interface_energy_J_per_m2": -0.88, "interface_energy_with_no_reservoir_J_per_m2": -0.46, "values_are": "means over the cells", "cells_without_a_result": 0, "barrier_standard_error_eV": 0.1, "barrier_standard_error_is": "from the 0.14 eV by which such a contact's cells usually scatter", "chemical_potentials_against_the_elements_eV": {"Si": 0.0, "La": -2.51, "Pt": -0.5}, "cells": [{"contact_face": "(0001)", "contact_strains_percent": [0.2, -3.5], "area_angstrom2": 74.0, "formula": "La9Pt53Si91", "electron_barrier_eV": 0.61, "hole_barrier_eV": 0.51, "interface_energy_J_per_m2": -1.04, "depth_of_the_deepest_atom_whose_bonding_differs_from_the_bulks_angstrom": 4.0, "k_mesh": [6, 2, 1], "largest_force_eV_per_angstrom": 0.11, "relaxation_settled": true, "thickest_mixed_layer_angstrom": 2.9, "contact_atoms": 62, "contact_atoms_over_3.6_angstrom_from_the_semiconductors": 27, "structure_from_the_learned_potential": {"lattice_angstrom": [[3.846, 3.846, 0.0], [-11.539, 7.693, 0.0], [1.907, 1.859, 38.444]], "species": ["La", "La", "La", "Pt", "Pt", "Pt", "Pt", "Pt", "Pt", "Si", "Si", "Si", "Si", "Si", "Si", "Pt", "Pt", "Pt", "Pt", "Pt", "Si", "Pt", "Si", "Pt", "Si", "Pt", "Si", "Si", "Si", "Si", "Si", "Si", "Si", "Si", "Si", "Si", "Si", "Si", "Si", "Si", "Si", "Si", "Si", "Si", "Si", "Si", "Si", "Si", "Si", "Si", "Si", "Si", "Si", "Si", "Si", "Si", "Si", "Si", "Si", "Si", "Si", "Si", "Si", "Si", "Si", "Si", "Si", "Si", "Si", "Si", "Si", "Si", "Si", "Si", "Si", "Si", "Si", "Si", "Si", "Si", "Si", "Si", "Si", "Si", "Si", "Si", "Si", "Si", "Si", "Si", "Si", "Si", "Si", "Si", "Si", "Si", "Si", "Si", "Pt", "Pt", "Pt", "Si", "Pt", "Si", "Si", "Pt", "Pt", "Pt", "Pt", "Pt", "Si", "Si", "Si", "Si", "Si", "Si", "Si", "Pt", "Pt", "Pt", "Pt", "Pt", "Pt", "La", "La", "La", "Pt", "Pt", "Pt", "Pt", "Pt", "Pt", "Pt", "Pt", "Pt", "La", "La", "La", "Pt", "Pt", "Pt", "Pt", "Pt", "Pt", "Pt", "Pt", "Pt", "Pt", "Pt", "Pt", "Pt", "Pt", "Pt"], "cartesian_positions_angstrom": [[-7.477, 7.944, -15.436], [-2.201, 6.741, -15.272], [-0.954, 1.637, -15.223], [-5.194, 5.886, -14.871], [-3.078, 3.758, -14.8], [-10.449, 7.11, -14.743], [-0.09, 4.453, -14.698], [-4.489, 8.802, -14.711], [1.992, 2.52, -14.542], [-6.706, 5.522, -13.11], [-6.073, 9.546, -13.011], [-9.523, 8.478, -12.964], [-1.856, 4.436, -12.915], [-4.909, 7.273, -12.873], [1.336, 4.038, -12.759], [-0.21, 6.074, -12.567], [-4.206, 4.971, -12.41], [-0.174, 0.328, -12.148], [-7.3, 7.697, -12.092], [-2.904, 7.505, -11.616], [-7.988, 9.73, -10.872], [-9.542, 6.617, -10.848], [-0.428, 2.146, -10.716], [-2.392, 3.572, -10.777], [-7.396, 5.689, -10.585], [1.506, 3.402, -10.392], [-0.079, 5.301, -10.359], [-3.839, 5.72, -10.203], [-1.887, 1.922, -8.9], [-1.894, 5.653, -8.895], [-5.776, 5.764, -8.879], [-6.419, 9.647, -8.725], [-8.944, 9.593, -8.644], [1.96, 3.86, -7.505], [-5.827, 7.687, -7.527], [-1.915, 7.659, -7.547], [-9.631, 7.683, -7.465], [-1.923, 3.803, -7.44], [3.852, 3.898, -6.105], [-3.855, 7.7, -6.173], [-7.701, 7.656, -6.108], [0.026, 3.826, -6.129], [-3.869, 3.839, -6.124], [0.0, 1.923, -4.76], [-7.693, 5.77, -4.76], [-7.693, 9.616, -4.76], [0.0, 5.77, -4.76], [-3.846, 5.77, -4.76], [-5.77, 9.616, -3.4], [-1.923, 5.77, -3.4], [-5.77, 5.77, -3.4], [1.923, 1.923, -3.4], [-1.923, 1.923, -3.4], [-9.616, 7.693, -2.04], [-1.923, 7.693, -2.04], [-5.77, 7.693, -2.04], [1.923, 3.846, -2.04], [-1.923, 3.846, -2.04], [-3.846, 7.693, -0.68], [0.0, 3.846, -0.68], [-3.846, 3.846, -0.68], [-7.693, 7.693, -0.68], [3.846, 3.846, -0.68], [-7.693, 5.77, 0.68], [0.0, 5.77, 0.68], [-3.846, 5.77, 0.68], [-7.693, 9.616, 0.68], [0.0, 1.923, 0.68], [-1.923, 5.77, 2.04], [1.923, 1.923, 2.04], [-1.923, 1.923, 2.04], [-5.77, 5.77, 2.04], [-5.77, 9.616, 2.04], [-1.923, 7.693, 3.4], [1.923, 3.846, 3.4], [-1.923, 3.846, 3.4], [-5.77, 7.693, 3.4], [-9.616, 7.693, 3.4], [0.0, 3.846, 4.76], [-7.693, 7.693, 4.76], [3.846, 3.846, 4.76], [-3.846, 3.846, 4.76], [-3.846, 7.693, 4.76], [-0.059, 5.733, 6.098], [-7.661, 9.62, 6.066], [-0.001, 1.94, 6.099], [-3.836, 5.784, 6.223], [-7.676, 5.763, 6.17], [-9.577, 9.579, 7.374], [-1.965, 1.894, 7.384], [-5.8, 9.71, 7.47], [-5.772, 5.795, 7.59], [-1.884, 5.734, 7.607], [2.051, 3.81, 8.672], [-2.592, 3.625, 8.811], [-5.957, 7.823, 8.85], [-9.669, 7.791, 8.874], [-4.96, 3.656, 9.061], [-6.062, 5.536, 10.07], [-0.044, 0.778, 10.124], [-1.451, 5.255, 10.097], [0.272, 3.374, 10.15], [-7.817, 7.845, 10.344], [-4.259, 8.316, 10.395], [-8.122, 10.086, 10.7], [-1.896, 2.701, 11.063], [-5.861, 9.782, 11.688], [-4.554, 3.571, 11.587], [-3.789, 6.278, 11.692], [1.742, 3.763, 12.027], [0.141, 1.955, 12.408], [-2.232, 4.636, 12.446], [-6.021, 5.269, 12.474], [-8.172, 7.498, 12.69], [0.354, 5.612, 12.705], [-5.046, 7.904, 12.809], [-7.807, 10.364, 13.069], [-1.812, 2.771, 14.091], [-6.484, 6.779, 14.28], [-3.224, 7.806, 14.25], [0.092, 0.684, 14.406], [-1.212, 5.584, 14.393], [-8.586, 8.812, 14.575], [-4.149, 4.743, 15.052], [1.036, 3.57, 15.169], [-5.602, 9.757, 15.251], [0.304, 6.087, 16.771], [-10.004, 8.563, 16.878], [-4.861, 7.232, 16.751], [-8.085, 10.508, 16.866], [-6.8, 5.352, 16.745], [-1.606, 4.114, 16.764], [-0.986, 1.577, 16.787], [-7.441, 7.901, 16.891], [-2.28, 6.669, 16.703], [0.909, 3.473, 19.149], [-5.533, 9.85, 19.098], [-4.206, 4.719, 19.073], [-2.06, 2.619, 19.067], [-8.532, 9.003, 19.12], [-3.376, 7.71, 19.006], [0.006, 0.498, 19.118], [-6.345, 6.82, 19.059], [-1.207, 5.579, 19.023], [0.284, 6.043, 21.314], [-10.017, 8.563, 21.388], [-4.861, 7.256, 21.308], [-8.095, 10.498, 21.37], [-6.784, 5.348, 21.281], [-1.616, 4.091, 21.353], [-1.014, 1.524, 21.419], [-7.444, 7.906, 21.334], [-2.284, 6.641, 21.268]]}, "structure_relaxed_in_r2scan": {"lattice_angstrom": [[3.846, 3.846, 0.0], [-11.539, 7.693, 0.0], [2.018, 2.12, 38.46]], "species": ["La", "La", "La", "Pt", "Pt", "Pt", "Pt", "Pt", "Pt", "Si", "Si", "Si", "Si", "Si", "Si", "Pt", "Pt", "Pt", "Pt", "Pt", "Si", "Pt", "Si", "Pt", "Si", "Pt", "Si", "Si", "Si", "Si", "Si", "Si", "Si", "Si", "Si", "Si", "Si", "Si", "Si", "Si", "Si", "Si", "Si", "Si", "Si", "Si", "Si", "Si", "Si", "Si", "Si", "Si", "Si", "Si", "Si", "Si", "Si", "Si", "Si", "Si", "Si", "Si", "Si", "Si", "Si", "Si", "Si", "Si", "Si", "Si", "Si", "Si", "Si", "Si", "Si", "Si", "Si", "Si", "Si", "Si", "Si", "Si", "Si", "Si", "Si", "Si", "Si", "Si", "Si", "Si", "Si", "Si", "Si", "Si", "Si", "Si", "Si", "Si", "Pt", "Pt", "Pt", "Si", "Pt", "Si", "Si", "Pt", "Pt", "Pt", "Pt", "Pt", "Si", "Si", "Si", "Si", "Si", "Si", "Si", "Pt", "Pt", "Pt", "Pt", "Pt", "Pt", "La", "La", "La", "Pt", "Pt", "Pt", "Pt", "Pt", "Pt", "Pt", "Pt", "Pt", "La", "La", "La", "Pt", "Pt", "Pt", "Pt", "Pt", "Pt", "Pt", "Pt", "Pt", "Pt", "Pt", "Pt", "Pt", "Pt", "Pt"], "cartesian_positions_angstrom": [[-7.551, 7.841, -15.479], [-2.294, 6.617, -15.271], [-1.049, 1.523, -15.267], [-5.298, 5.768, -14.945], [-3.166, 3.676, -14.833], [-10.52, 6.996, -14.8], [-0.162, 4.346, -14.728], [-4.554, 8.697, -14.762], [1.882, 2.358, -14.65], [-6.777, 5.443, -13.138], [-6.16, 9.47, -13.033], [-9.617, 8.37, -13.024], [-1.939, 4.335, -12.942], [-4.999, 7.177, -12.945], [1.316, 3.884, -12.872], [-0.306, 5.98, -12.603], [-4.291, 4.908, -12.424], [-0.231, 0.276, -12.157], [-7.393, 7.631, -12.15], [-3.033, 7.418, -11.649], [-7.997, 9.66, -10.884], [-9.552, 6.553, -10.872], [-0.502, 2.067, -10.673], [-2.502, 3.403, -10.853], [-7.422, 5.609, -10.57], [1.424, 3.326, -10.521], [-0.085, 5.238, -10.353], [-3.852, 5.635, -10.201], [-1.909, 1.929, -8.844], [-1.895, 5.648, -8.899], [-5.785, 5.757, -8.888], [-6.449, 9.644, -8.721], [-8.956, 9.605, -8.671], [1.954, 3.861, -7.48], [-5.831, 7.687, -7.526], [-1.912, 7.651, -7.551], [-9.642, 7.698, -7.477], [-1.913, 3.809, -7.43], [3.851, 3.898, -6.094], [-3.854, 7.695, -6.175], [-7.712, 7.656, -6.115], [0.021, 3.828, -6.113], [-3.865, 3.842, -6.124], [0.0, 1.923, -4.76], [-7.693, 5.77, -4.76], [-7.693, 9.616, -4.76], [0.0, 5.77, -4.76], [-3.846, 5.77, -4.76], [-5.77, 9.616, -3.4], [-1.923, 5.77, -3.4], [-5.77, 5.77, -3.4], [1.923, 1.923, -3.4], [-1.923, 1.923, -3.4], [-9.616, 7.693, -2.04], [-1.923, 7.693, -2.04], [-5.77, 7.693, -2.04], [1.923, 3.846, -2.04], [-1.923, 3.846, -2.04], [-3.846, 7.693, -0.68], [0.0, 3.846, -0.68], [-3.846, 3.846, -0.68], [-7.693, 7.693, -0.68], [3.846, 3.846, -0.68], [-7.693, 5.77, 0.68], [0.0, 5.77, 0.68], [-3.846, 5.77, 0.68], [-7.693, 9.616, 0.68], [0.0, 1.923, 0.68], [-1.923, 5.77, 2.04], [1.923, 1.923, 2.04], [-1.923, 1.923, 2.04], [-5.77, 5.77, 2.04], [-5.77, 9.616, 2.04], [-1.923, 7.693, 3.4], [1.923, 3.846, 3.4], [-1.923, 3.846, 3.4], [-5.77, 7.693, 3.4], [-9.616, 7.693, 3.4], [0.0, 3.846, 4.76], [-7.693, 7.693, 4.76], [3.846, 3.846, 4.76], [-3.846, 3.846, 4.76], [-3.846, 7.693, 4.76], [-0.04, 5.735, 6.078], [-7.694, 9.618, 6.082], [0.02, 1.933, 6.095], [-3.848, 5.789, 6.203], [-7.692, 5.766, 6.17], [-9.591, 9.586, 7.438], [-1.949, 1.917, 7.359], [-5.817, 9.752, 7.469], [-5.773, 5.767, 7.576], [-1.874, 5.776, 7.559], [1.979, 3.858, 8.687], [-2.571, 3.747, 8.652], [-5.926, 7.788, 8.726], [-9.719, 7.77, 8.932], [-4.893, 3.634, 9.088], [-6.082, 5.417, 10.095], [-0.137, 0.598, 10.268], [-1.419, 5.26, 10.152], [0.143, 3.354, 10.07], [-7.733, 7.699, 10.27], [-4.327, 8.285, 10.355], [-8.175, 9.87, 10.67], [-1.998, 2.635, 10.881], [-5.839, 9.915, 11.672], [-4.574, 3.535, 11.705], [-3.817, 6.26, 11.693], [1.557, 3.251, 11.961], [-0.254, 1.873, 12.555], [-2.32, 4.513, 12.396], [-6.022, 5.329, 12.483], [-8.17, 7.647, 12.671], [0.496, 5.382, 12.564], [-5.02, 7.994, 12.736], [-7.701, 10.669, 12.977], [-1.958, 2.803, 14.14], [-6.476, 6.944, 14.235], [-3.277, 7.982, 14.269], [0.059, 0.757, 14.595], [-1.198, 5.655, 14.194], [-8.543, 9.074, 14.484], [-4.152, 4.896, 15.043], [0.981, 3.673, 15.165], [-5.573, 9.932, 15.198], [0.308, 6.224, 16.703], [-9.98, 8.702, 16.902], [-4.839, 7.392, 16.693], [-8.077, 10.652, 16.856], [-6.77, 5.501, 16.762], [-1.623, 4.274, 16.727], [-0.987, 1.729, 16.863], [-7.432, 8.051, 16.791], [-2.251, 6.818, 16.584], [0.914, 3.592, 19.141], [-5.482, 10.014, 19.085], [-4.206, 4.886, 19.058], [-2.08, 2.79, 19.06], [-8.448, 9.151, 19.093], [-3.346, 7.815, 18.956], [0.002, 0.627, 19.116], [-6.354, 7.032, 19.013], [-1.176, 5.748, 18.975], [0.296, 6.198, 21.307], [-9.991, 8.713, 21.344], [-4.848, 7.397, 21.274], [-8.07, 10.652, 21.354], [-6.772, 5.492, 21.214], [-1.604, 4.245, 21.362], [-0.99, 1.688, 21.379], [-7.416, 8.054, 21.327], [-2.27, 6.782, 21.233]]}}, {"contact_face": "(10-10)", "contact_strains_percent": [0.2, -0.9], "area_angstrom2": 118.4, "formula": "La15Pt87Si144", "electron_barrier_eV": 0.7, "hole_barrier_eV": 0.42, "interface_energy_J_per_m2": -0.72, "depth_of_the_deepest_atom_whose_bonding_differs_from_the_bulks_angstrom": 4.1, "k_mesh": [6, 2, 1], "largest_force_eV_per_angstrom": 0.042, "relaxation_settled": true, "thickest_mixed_layer_angstrom": 5.6, "contact_atoms": 102, "contact_atoms_over_3.6_angstrom_from_the_semiconductors": 44, "structure_from_the_learned_potential": {"lattice_angstrom": [[3.846, 3.846, 0.0], [-15.386, 15.386, 0.0], [6.986, -3.774, 39.534]], "species": ["La", "La", "La", "La", "Si", "La", "Pt", "Pt", "Pt", "Pt", "Si", "Pt", "Pt", "Pt", "Pt", "Si", "Si", "Pt", "Pt", "Si", "Pt", "Pt", "Si", "Si", "Si", "Pt", "Pt", "Si", "Pt", "Si", "Si", "Pt", "Pt", "Si", "Si", "Pt", "Pt", "Pt", "Si", "Pt", "Pt", "Si", "Pt", "Si", "Si", "Si", "Si", "Si", "Si", "Si", "Si", "Si", "Si", "Si", "Si", "Si", "Si", "Si", "Si", "Si", "Si", "Si", "Si", "Si", "Si", "Si", "Si", "Si", "Si", "Si", "Si", "Si", "Si", "Si", "Si", "Si", "Si", "Si", "Si", "Si", "Si", "Si", "Si", "Si", "Si", "Si", "Si", "Si", "Si", "Si", "Si", "Si", "Si", "Si", "Si", "Si", "Si", "Si", "Si", "Si", "Si", "Si", "Si", "Si", "Si", "Si", "Si", "Si", "Si", "Si", "Si", "Si", "Si", "Si", "Si", "Si", "Si", "Si", "Si", "Si", "Si", "Si", "Si", "Si", "Si", "Si", "Si", "Si", "Si", "Si", "Si", "Si", "Si", "Si", "Si", "Si", "Si", "Si", "Si", "Si", "Si", "Si", "Si", "Si", "Si", "Si", "Si", "Si", "Si", "Si", "Si", "Si", "Si", "Si", "Si", "Si", "Si", "Si", "Si", "Si", "Pt", "Si", "Pt", "Si", "Si", "Si", "Pt", "Pt", "Si", "Pt", "Pt", "Si", "Si", "Pt", "Pt", "Pt", "Pt", "Si", "Pt", "Si", "Si", "Pt", "Pt", "Pt", "Si", "Si", "Pt", "Pt", "Pt", "Pt", "Pt", "La", "La", "La", "La", "La", "Pt", "Pt", "Pt", "Pt", "Pt", "Pt", "Pt", "Pt", "Pt", "Pt", "Pt", "Pt", "Pt", "Pt", "Pt", "Pt", "Pt", "Pt", "Pt", "Pt", "La", "La", "La", "La", "La", "Pt", "Pt", "Pt", "Pt", "Pt", "Pt", "Pt", "Pt", "Pt", "Pt", "Pt", "Pt", "Pt", "Pt", "Pt", "Pt", "Pt", "Pt", "Pt", "Pt", "Pt", "Pt", "Pt", "Pt", "Pt"], "cartesian_positions_angstrom": [[-3.635, 8.874, -15.382], [2.428, 3.071, -15.268], [-6.994, 12.16, -15.257], [-9.878, 15.426, -15.116], [-7.342, 8.582, -15.308], [-0.818, 5.996, -15.114], [-1.189, 2.514, -14.944], [-4.058, 5.504, -14.926], [-10.394, 11.631, -14.843], [-13.394, 15.305, -14.8], [0.435, 1.311, -13.562], [-5.761, 7.107, -13.505], [-4.69, 11.168, -13.46], [-11.706, 13.702, -13.278], [-6.95, 9.594, -13.127], [-9.476, 12.835, -13.045], [-7.488, 14.335, -13.003], [-10.618, 17.527, -12.9], [0.228, 3.787, -12.924], [1.549, 5.667, -12.942], [-2.679, 4.095, -12.845], [-2.904, 7.254, -12.778], [-1.128, 8.709, -12.798], [-12.277, 15.89, -12.661], [-4.618, 9.015, -12.493], [2.889, 4.029, -12.013], [-7.021, 12.184, -12.025], [-8.565, 8.56, -11.492], [1.44, 1.695, -11.397], [-9.893, 16.097, -11.185], [-5.498, 7.006, -11.165], [-1.054, 5.492, -11.113], [-11.381, 11.991, -11.189], [-9.036, 11.912, -10.728], [0.569, 6.988, -10.629], [-3.81, 5.489, -10.439], [-3.885, 8.629, -10.324], [-11.546, 14.579, -10.37], [-7.538, 13.753, -10.143], [-11.547, 17.523, -10.086], [-7.706, 10.127, -10.068], [-0.068, 0.707, -9.853], [-7.327, 7.4, -9.743], [-9.836, 13.569, -9.004], [-5.646, 9.51, -8.977], [-1.939, 5.68, -8.958], [-1.901, 1.955, -8.954], [-1.822, 9.449, -8.916], [-13.336, 13.633, -8.89], [1.895, 1.881, -8.811], [-9.566, 9.672, -8.688], [-5.737, 11.469, -7.533], [1.765, 3.871, -7.536], [-9.554, 15.485, -7.556], [-1.923, 7.577, -7.525], [-5.743, 7.608, -7.507], [-1.856, 3.822, -7.504], [-9.654, 11.667, -7.458], [-13.449, 15.414, -7.384], [-3.824, 11.525, -6.123], [-7.686, 11.553, -6.148], [-3.827, 3.833, -6.159], [-3.821, 7.672, -6.129], [-0.08, 0.005, -6.152], [-0.03, 3.851, -6.069], [-7.707, 15.392, -6.102], [-11.474, 15.401, -6.124], [-7.693, 9.616, -4.76], [-7.693, 13.462, -4.76], [-3.846, 5.77, -4.76], [-3.846, 9.616, -4.76], [0.0, 1.923, -4.76], [0.0, 5.77, -4.76], [-11.539, 13.462, -4.76], [-11.539, 17.309, -4.76], [-1.923, 9.616, -3.4], [-5.77, 9.616, -3.4], [-1.923, 1.923, -3.4], [-1.923, 5.77, -3.4], [-13.462, 13.462, -3.4], [1.923, 1.923, -3.4], [-9.616, 9.616, -3.4], [-9.616, 13.462, -3.4], [-5.77, 7.693, -2.04], [-5.77, 11.539, -2.04], [-1.923, 3.846, -2.04], [-1.923, 7.693, -2.04], [-13.462, 15.386, -2.04], [1.923, 3.846, -2.04], [-9.616, 11.539, -2.04], [-9.616, 15.386, -2.04], [-3.846, 3.846, -0.68], [-3.846, 7.693, -0.68], [0.0, 0.0, -0.68], [0.0, 3.846, -0.68], [-7.693, 15.386, -0.68], [-11.539, 15.386, -0.68], [-7.693, 7.693, -0.68], [-7.693, 11.539, -0.68], [-3.846, 5.77, 0.68], [-3.846, 9.616, 0.68], [0.0, 1.923, 0.68], [0.0, 5.77, 0.68], [-11.539, 13.462, 0.68], [-11.539, 17.309, 0.68], [-7.693, 9.616, 0.68], [-7.693, 13.462, 0.68], [-1.923, 1.923, 2.04], [-1.923, 5.77, 2.04], [-13.462, 13.462, 2.04], [1.923, 1.923, 2.04], [-9.616, 9.616, 2.04], [-9.616, 13.462, 2.04], [-1.923, 9.616, 2.04], [-5.77, 9.616, 2.04], [-1.923, 3.846, 3.4], [-1.923, 7.693, 3.4], [-13.462, 15.386, 3.4], [1.923, 3.846, 3.4], [-9.616, 11.539, 3.4], [-9.616, 15.386, 3.4], [-5.77, 7.693, 3.4], [-5.77, 11.539, 3.4], [0.0, 0.0, 4.76], [0.0, 3.846, 4.76], [-7.693, 15.386, 4.76], [-11.539, 15.386, 4.76], [-7.693, 7.693, 4.76], [-7.693, 11.539, 4.76], [-3.846, 3.846, 4.76], [-3.846, 7.693, 4.76], [0.011, 1.931, 6.127], [0.034, 5.758, 6.144], [-11.562, 13.445, 6.138], [-11.529, 17.318, 6.136], [-7.711, 9.621, 6.158], [-7.728, 13.455, 6.11], [-3.848, 5.77, 6.112], [-3.857, 9.622, 6.08], [-5.8, 5.845, 7.429], [-1.922, 5.71, 7.467], [-5.729, 9.662, 7.478], [-5.847, 13.4, 7.493], [1.931, 1.984, 7.499], [-13.467, 13.462, 7.532], [-9.645, 13.412, 7.501], [1.97, 5.739, 7.542], [-1.946, 7.713, 8.663], [-13.41, 15.452, 8.817], [-5.832, 7.751, 8.856], [-9.66, 15.325, 8.887], [-1.923, 3.802, 8.908], [-9.553, 11.464, 8.916], [2.083, 3.85, 8.922], [-5.665, 11.528, 8.942], [-0.134, 7.595, 10.065], [-3.787, 7.786, 10.061], [-7.603, 10.767, 10.13], [-7.734, 15.016, 10.203], [-11.609, 15.595, 10.334], [-7.605, 8.241, 10.343], [-15.13, 15.467, 10.389], [-10.575, 13.378, 10.549], [-0.521, 4.047, 10.81], [-8.178, 12.867, 11.098], [-3.718, 9.871, 11.096], [1.823, 3.886, 11.328], [-1.177, 6.187, 11.698], [-12.689, 13.505, 11.812], [-11.191, 17.372, 11.844], [-0.079, 1.89, 11.912], [-3.671, 4.971, 11.994], [-5.997, 7.957, 12.132], [-3.666, 7.296, 12.398], [-13.297, 15.597, 12.638], [-7.56, 9.728, 12.774], [-8.075, 15.297, 12.719], [0.847, 5.651, 12.732], [-2.033, 9.475, 12.813], [-10.113, 12.902, 12.839], [-5.454, 12.066, 12.999], [-1.847, 3.776, 12.947], [-4.787, 9.768, 13.196], [-7.79, 12.551, 13.372], [1.18, 3.173, 13.518], [-11.214, 15.778, 13.74], [-9.698, 14.219, 14.713], [-0.066, 4.866, 14.799], [-12.688, 17.352, 14.84], [-3.229, 8.178, 14.983], [-6.306, 11.076, 15.052], [-9.798, 10.66, 15.181], [-0.683, 1.369, 15.189], [-3.787, 4.612, 15.187], [-6.72, 7.661, 15.276], [-12.982, 13.702, 15.204], [1.23, 3.362, 16.65], [-1.787, 6.458, 16.438], [-4.845, 9.567, 16.701], [-7.976, 12.668, 16.461], [-11.107, 15.715, 16.434], [-13.55, 16.272, 17.378], [-1.255, 3.996, 17.321], [-4.276, 7.041, 17.361], [-7.355, 10.18, 17.456], [-10.471, 13.213, 17.294], [-11.627, 18.188, 17.351], [0.68, 5.915, 17.299], [-2.368, 8.954, 17.461], [-5.442, 12.09, 17.419], [-8.566, 15.128, 17.313], [-0.676, 1.476, 18.184], [-3.721, 4.563, 18.224], [-6.769, 7.654, 18.262], [-9.883, 10.733, 18.196], [-12.965, 13.772, 18.182], [1.226, 3.393, 19.756], [-1.818, 6.468, 19.748], [-4.864, 9.581, 19.881], [-7.952, 12.662, 19.728], [-11.036, 15.703, 19.713], [-14.502, 15.304, 19.721], [-2.256, 2.967, 19.724], [-5.259, 6.11, 19.807], [-8.34, 9.17, 19.791], [-11.398, 12.288, 19.716], [-0.684, 1.441, 21.22], [-3.752, 4.527, 21.299], [-6.789, 7.661, 21.377], [-9.864, 10.738, 21.274], [-12.958, 13.791, 21.3], [-11.645, 18.159, 22.059], [0.685, 5.862, 22.174], [-2.39, 8.97, 22.23], [-5.418, 12.13, 22.202], [-8.552, 15.163, 22.08], [-13.556, 16.271, 22.114], [-1.252, 3.907, 22.122], [-4.311, 7.07, 22.203], [-7.322, 10.211, 22.162], [-10.454, 13.222, 22.098], [1.266, 3.362, 23.117], [-1.816, 6.392, 23.06], [-4.848, 9.671, 23.126], [-7.942, 12.724, 22.903], [-11.046, 15.678, 22.909]]}, "structure_relaxed_in_r2scan": {"lattice_angstrom": [[3.846, 3.846, 0.0], [-15.386, 15.386, 0.0], [6.994, -3.787, 39.522]], "species": ["La", "La", "La", "La", "Si", "La", "Pt", "Pt", "Pt", "Pt", "Si", "Pt", "Pt", "Pt", "Pt", "Si", "Si", "Pt", "Pt", "Si", "Pt", "Pt", "Si", "Si", "Si", "Pt", "Pt", "Si", "Pt", "Si", "Si", "Pt", "Pt", "Si", "Si", "Pt", "Pt", "Pt", "Si", "Pt", "Pt", "Si", "Pt", "Si", "Si", "Si", "Si", "Si", "Si", "Si", "Si", "Si", "Si", "Si", "Si", "Si", "Si", "Si", "Si", "Si", "Si", "Si", "Si", "Si", "Si", "Si", "Si", "Si", "Si", "Si", "Si", "Si", "Si", "Si", "Si", "Si", "Si", "Si", "Si", "Si", "Si", "Si", "Si", "Si", "Si", "Si", "Si", "Si", "Si", "Si", "Si", "Si", "Si", "Si", "Si", "Si", "Si", "Si", "Si", "Si", "Si", "Si", "Si", "Si", "Si", "Si", "Si", "Si", "Si", "Si", "Si", "Si", "Si", "Si", "Si", "Si", "Si", "Si", "Si", "Si", "Si", "Si", "Si", "Si", "Si", "Si", "Si", "Si", "Si", "Si", "Si", "Si", "Si", "Si", "Si", "Si", "Si", "Si", "Si", "Si", "Si", "Si", "Si", "Si", "Si", "Si", "Si", "Si", "Si", "Si", "Si", "Si", "Si", "Si", "Si", "Si", "Si", "Si", "Si", "Si", "Pt", "Si", "Pt", "Si", "Si", "Si", "Pt", "Pt", "Si", "Pt", "Pt", "Si", "Si", "Pt", "Pt", "Pt", "Pt", "Si", "Pt", "Si", "Si", "Pt", "Pt", "Pt", "Si", "Si", "Pt", "Pt", "Pt", "Pt", "Pt", "La", "La", "La", "La", "La", "Pt", "Pt", "Pt", "Pt", "Pt", "Pt", "Pt", "Pt", "Pt", "Pt", "Pt", "Pt", "Pt", "Pt", "Pt", "Pt", "Pt", "Pt", "Pt", "Pt", "La", "La", "La", "La", "La", "Pt", "Pt", "Pt", "Pt", "Pt", "Pt", "Pt", "Pt", "Pt", "Pt", "Pt", "Pt", "Pt", "Pt", "Pt", "Pt", "Pt", "Pt", "Pt", "Pt", "Pt", "Pt", "Pt", "Pt", "Pt"], "cartesian_positions_angstrom": [[-3.64, 8.889, -15.365], [2.433, 3.067, -15.288], [-7.004, 12.171, -15.275], [-9.882, 15.456, -15.158], [-7.348, 8.608, -15.328], [-0.815, 5.967, -15.148], [-1.179, 2.555, -14.933], [-4.073, 5.508, -14.92], [-10.394, 11.668, -14.881], [-13.388, 15.284, -14.816], [0.456, 1.301, -13.581], [-5.766, 7.112, -13.468], [-4.679, 11.191, -13.487], [-11.661, 13.702, -13.285], [-6.935, 9.62, -13.148], [-9.445, 12.83, -13.069], [-7.442, 14.363, -13.027], [-10.573, 17.483, -12.898], [0.274, 3.793, -12.912], [1.599, 5.663, -12.948], [-2.728, 4.07, -12.868], [-2.964, 7.329, -12.755], [-1.139, 8.71, -12.806], [-12.264, 15.867, -12.668], [-4.667, 9.078, -12.444], [2.944, 4.029, -12.023], [-7.039, 12.225, -11.993], [-8.552, 8.594, -11.522], [1.48, 1.684, -11.423], [-9.927, 16.055, -11.163], [-5.434, 7.046, -11.141], [-1.098, 5.451, -11.119], [-11.406, 11.969, -11.195], [-9.064, 11.902, -10.745], [0.562, 6.901, -10.623], [-3.901, 5.389, -10.423], [-3.9, 8.728, -10.281], [-11.581, 14.539, -10.324], [-7.553, 13.759, -10.103], [-11.524, 17.566, -10.055], [-7.698, 10.149, -10.069], [-0.043, 0.744, -9.869], [-7.266, 7.484, -9.746], [-9.844, 13.585, -8.971], [-5.682, 9.484, -8.93], [-2.018, 5.642, -8.972], [-1.873, 1.95, -8.93], [-1.87, 9.449, -8.905], [-13.356, 13.63, -8.838], [1.911, 1.898, -8.808], [-9.568, 9.699, -8.669], [-5.749, 11.487, -7.525], [1.775, 3.872, -7.532], [-9.549, 15.482, -7.54], [-1.939, 7.548, -7.54], [-5.755, 7.603, -7.484], [-1.856, 3.815, -7.497], [-9.649, 11.686, -7.448], [-13.443, 15.436, -7.375], [-3.836, 11.525, -6.117], [-7.687, 11.556, -6.139], [-3.834, 3.829, -6.167], [-3.822, 7.662, -6.126], [-0.078, 0.006, -6.148], [-0.027, 3.85, -6.07], [-7.701, 15.395, -6.093], [-11.47, 15.403, -6.117], [-7.693, 9.616, -4.76], [-7.693, 13.462, -4.76], [-3.846, 5.77, -4.76], [-3.846, 9.616, -4.76], [0.0, 1.923, -4.76], [0.0, 5.77, -4.76], [-11.539, 13.462, -4.76], [-11.539, 17.309, -4.76], [-1.923, 9.616, -3.4], [-5.77, 9.616, -3.4], [-1.923, 1.923, -3.4], [-1.923, 5.77, -3.4], [-13.462, 13.462, -3.4], [1.923, 1.923, -3.4], [-9.616, 9.616, -3.4], [-9.616, 13.462, -3.4], [-5.77, 7.693, -2.04], [-5.77, 11.539, -2.04], [-1.923, 3.846, -2.04], [-1.923, 7.693, -2.04], [-13.462, 15.386, -2.04], [1.923, 3.846, -2.04], [-9.616, 11.539, -2.04], [-9.616, 15.386, -2.04], [-3.846, 3.846, -0.68], [-3.846, 7.693, -0.68], [0.0, 0.0, -0.68], [0.0, 3.846, -0.68], [-7.693, 15.386, -0.68], [-11.539, 15.386, -0.68], [-7.693, 7.693, -0.68], [-7.693, 11.539, -0.68], [-3.846, 5.77, 0.68], [-3.846, 9.616, 0.68], [0.0, 1.923, 0.68], [0.0, 5.77, 0.68], [-11.539, 13.462, 0.68], [-11.539, 17.309, 0.68], [-7.693, 9.616, 0.68], [-7.693, 13.462, 0.68], [-1.923, 1.923, 2.04], [-1.923, 5.77, 2.04], [-13.462, 13.462, 2.04], [1.923, 1.923, 2.04], [-9.616, 9.616, 2.04], [-9.616, 13.462, 2.04], [-1.923, 9.616, 2.04], [-5.77, 9.616, 2.04], [-1.923, 3.846, 3.4], [-1.923, 7.693, 3.4], [-13.462, 15.386, 3.4], [1.923, 3.846, 3.4], [-9.616, 11.539, 3.4], [-9.616, 15.386, 3.4], [-5.77, 7.693, 3.4], [-5.77, 11.539, 3.4], [0.0, 0.0, 4.76], [0.0, 3.846, 4.76], [-7.693, 15.386, 4.76], [-11.539, 15.386, 4.76], [-7.693, 7.693, 4.76], [-7.693, 11.539, 4.76], [-3.846, 3.846, 4.76], [-3.846, 7.693, 4.76], [0.008, 1.928, 6.12], [0.024, 5.756, 6.135], [-11.553, 13.448, 6.14], [-11.535, 17.319, 6.143], [-7.692, 9.621, 6.151], [-7.722, 13.457, 6.106], [-3.843, 5.774, 6.109], [-3.853, 9.621, 6.079], [-5.794, 5.856, 7.424], [-1.919, 5.722, 7.466], [-5.719, 9.679, 7.484], [-5.826, 13.391, 7.462], [1.913, 1.983, 7.51], [-13.466, 13.453, 7.532], [-9.629, 13.423, 7.508], [1.961, 5.733, 7.519], [-1.93, 7.731, 8.659], [-13.427, 15.445, 8.819], [-5.812, 7.758, 8.841], [-9.652, 15.337, 8.917], [-1.941, 3.794, 8.872], [-9.55, 11.444, 8.864], [1.987, 3.862, 8.94], [-5.652, 11.552, 8.936], [-0.125, 7.598, 10.076], [-3.78, 7.804, 10.033], [-7.614, 10.799, 10.118], [-7.69, 15.092, 10.179], [-11.656, 15.632, 10.38], [-7.572, 8.273, 10.339], [-15.159, 15.44, 10.379], [-10.562, 13.475, 10.58], [-0.44, 4.003, 10.692], [-8.161, 12.956, 11.074], [-3.71, 9.887, 11.051], [1.842, 3.916, 11.393], [-1.203, 6.085, 11.561], [-12.669, 13.496, 11.804], [-11.154, 17.402, 11.896], [-0.077, 1.897, 11.878], [-3.651, 5.016, 11.988], [-5.992, 7.954, 12.145], [-3.649, 7.319, 12.383], [-13.247, 15.619, 12.614], [-7.551, 9.741, 12.779], [-8.015, 15.308, 12.716], [0.749, 5.674, 12.757], [-2.036, 9.481, 12.81], [-10.077, 12.928, 12.842], [-5.422, 12.078, 13.044], [-1.869, 3.743, 12.946], [-4.777, 9.798, 13.154], [-7.743, 12.565, 13.327], [1.133, 3.18, 13.52], [-11.217, 15.808, 13.785], [-9.657, 14.21, 14.722], [-0.068, 4.853, 14.819], [-12.786, 17.318, 14.86], [-3.296, 8.169, 14.964], [-6.283, 11.094, 15.063], [-9.782, 10.65, 15.215], [-0.694, 1.324, 15.228], [-3.782, 4.598, 15.186], [-6.729, 7.671, 15.301], [-12.928, 13.647, 15.207], [1.222, 3.37, 16.686], [-1.802, 6.463, 16.413], [-4.85, 9.573, 16.728], [-7.976, 12.674, 16.507], [-11.115, 15.716, 16.394], [-13.552, 16.26, 17.369], [-1.274, 3.993, 17.306], [-4.272, 7.046, 17.365], [-7.384, 10.168, 17.422], [-10.484, 13.211, 17.276], [-11.626, 18.173, 17.353], [0.658, 5.916, 17.306], [-2.362, 8.964, 17.419], [-5.462, 12.09, 17.423], [-8.585, 15.134, 17.333], [-0.68, 1.469, 18.176], [-3.734, 4.555, 18.214], [-6.78, 7.655, 18.25], [-9.897, 10.739, 18.198], [-12.963, 13.783, 18.176], [1.245, 3.373, 19.76], [-1.808, 6.464, 19.708], [-4.868, 9.575, 19.856], [-7.957, 12.657, 19.738], [-11.028, 15.716, 19.724], [-14.501, 15.315, 19.727], [-2.247, 2.973, 19.713], [-5.257, 6.107, 19.79], [-8.363, 9.157, 19.786], [-11.382, 12.32, 19.719], [-0.691, 1.441, 21.234], [-3.736, 4.538, 21.291], [-6.796, 7.662, 21.361], [-9.873, 10.743, 21.271], [-12.956, 13.807, 21.295], [-11.631, 18.172, 22.094], [0.684, 5.871, 22.163], [-2.375, 8.969, 22.213], [-5.405, 12.162, 22.226], [-8.562, 15.166, 22.077], [-13.56, 16.288, 22.118], [-1.256, 3.906, 22.127], [-4.323, 7.068, 22.19], [-7.323, 10.226, 22.149], [-10.466, 13.21, 22.129], [1.27, 3.364, 23.1], [-1.83, 6.407, 22.993], [-4.845, 9.67, 23.039], [-7.947, 12.729, 22.921], [-11.056, 15.674, 22.898]]}}], "notes_on_the_results": {"notes": ["in all of its cells the two crystals have mixed, so the interface isn't abrupt: the barrier there is that of the mixed layer found, and not of the contact's own crystal and face, and the interface energy includes the heat of that reaction, as far as this thin cell and short search let it go", "the search could add or remove atoms at the chemical potentials given, as if from a reservoir, and the interface energy includes what that gained; had the two crystals been their only source, with pure elements left over, the same cells would give −0.46 J/m², or less if those elements reacted in turn"]}, "run_times": ["structure search with the learned potential PET-MAD, 3 runs (153 to 246 atoms): 759 to 1,218 s each on 16 vCPUs (AMD EPYC).", "r²SCAN relaxation in our DFT code (153 atoms): 784 s on 16 vCPUs (Intel Xeon).", "r²SCAN single point in our DFT code (153 atoms): 1,211 s on 16 vCPUs (Intel Xeon).", "r²SCAN relaxation in our DFT code (246 atoms): 494 s on 60 vCPUs (AMD EPYC).", "r²SCAN single point in our DFT code (246 atoms): 260 s on 60 vCPUs (AMD EPYC)."]}